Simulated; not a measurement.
{"formula": "Na3EuF7", "space_group": "Cm", "property": "orbital make-up of the electronic states", "method": {"name": "r²SCAN, with Löwdin's projections of the states", "program": "our DFT code", "known_error": "In our tests on 61 crystals, our DFT code and VASP agreed within 0.05 eV on a centre and 1 point on a share nine times in ten, but another choice of orbitals often changes a share by 10 to 60% of itself, and typically moves a centre by 0.1 eV, or by 0.3 for an early metal's d and 0.7 for a metal's p."}, "notes": ["Our DFT code projects the states on free atoms' orbitals, made orthogonal by Löwdin's method, and our own script averages over energy, so counts and shares are approximate.", "A shell's centre is the mean energy of the middle 80% of its filled states, over all its element's atoms, and its marks are the means around their 10% and 90% points. Its count includes its share of the bonds, so a formally empty shell has one too.", "What a shell has below the lowest energy that is counted, as in the 2s bands of N, O and F, is left out, so its count can be short.", "Energies are from the valence-band top, and states are counted down to −12 eV. A shell may have gaps between its marks, so its centre is a mean and needn't be a level. Weight in a distant band can pull a mark far out, and the centre too.", "The shares of the highest filled and the lowest empty state are means over any states that are degenerate with them. Those within 0.3 eV can differ, since a flatter band nearby can outweigh that state.", "The rest of the states lies in shells that aren't named, such as most elements' outer s, or in no orbital, as between the atoms. Most metals' empty p shells aren't projected on, so their neighbours' counts and shares take in part of that weight.", "The d shell of Eu is wide enough to take in part of the neighbours' states, so its weight in the filled states can be too high.", "These states are calculated without spin–orbit coupling, which would split Eu 4f.", "The remaining notes are on the crystal's structure and ground state.", "r²SCAN puts Eu's filled 4f levels too high, which narrows the gap of a compound of divalent Eu or closes it, and its volume can be 5% too small. It also binds trivalent Eu too weakly, by about 0.6 eV for each Eu atom beyond its usual error, in our test against measurement.", "Beside the open 4f shell of trivalent Ce, Eu or Yb, the gap in r²SCAN usually opens at the 4f levels, and was 4 to 8 times too narrow in our tests on five oxides.", "r²SCAN can choose the wrong magnetic order, or give one to a crystal that really has none."], "caution": "The crystal's structure or ground state is in some doubt; see the notes after the results.", "values": {"filled_shells": {"Eu 5d": {"electrons_per_atom": 1.1, "centre_eV": -2.21, "lower_mark_eV": -2.7, "upper_mark_eV": -1.5}, "Eu 4f": {"electrons_per_atom": 5.9, "centre_eV": -1.46, "lower_mark_eV": -2.3, "upper_mark_eV": -0.5}, "F 2p": {"electrons_per_atom": 5.6, "centre_eV": -1.32, "lower_mark_eV": -2.4, "upper_mark_eV": -0.4}}, "shares_within_0.3_eV_of_the_valence_band_top_percent": {"F 2p": 87, "Eu 4f": 11, "the rest": 1}, "shares_within_0.3_eV_of_the_conduction_band_bottom_percent": {"Eu 4f": 59, "F 2p": 38, "the rest": 2}, "shares_of_the_highest_filled_state_percent": {"F 2p": 83, "Eu 4f": 15, "the rest": 1}, "shares_of_the_lowest_empty_state_percent": {"Eu 4f": 70, "F 2p": 28, "the rest": 2}, "other_spins_edge_below_the_valence_band_top_eV": 0.15, "other_spins_edge_above_the_conduction_band_bottom_eV": 3.85, "top_and_bottom_have_opposite_spins": false}, "structure": {"cell": {"a": 7.928, "b": 7.501, "c": 6.59, "beta": 126.41}, "sites": [["Na", "2a", 0, 0, 0], ["Na", "4b", -0.0012, 0.2703, 0.5399], ["Eu", "2a", 0.4558, 0, 0.002], ["F", "2a", 0.1017, 0, 0.7411], ["F", "2a", 0.3577, 0, 0.2623], ["F", "2a", 0.6676, 0, 0.89], ["F", "4b", 0.1235, 0.2831, 0.2622], ["F", "4b", 0.3556, 0.2331, 0.761]], "relaxed_in": "r²SCAN", "starting_structure": "a calculated one from the Alexandria database"}, "ground_state": {"method": "r²SCAN", "program": "our DFT code", "energy_above_hull_meV_per_atom": 34, "magnetic_order": "ferromagnetic"}, "notes_on_the_results": {"notes": ["The remaining notes are on the crystal's structure and ground state.", "Its Eu has a moment of about 6 μB, which marks it as trivalent, or nearly so. The real trivalent ion has no moment in its ground state, since its orbital moment, which is left out here, cancels its spin. r²SCAN also puts its one empty majority-spin 4f level at or just above the Fermi level, which closes any real gap or makes it far too narrow."]}, "run_times": {"this_property": ["Our DFT code, r²SCAN single point with density of states (11 atoms, 6×6×6 k-mesh, 12×12×12 k-mesh for the density of states, spin-polarised): 2.7 min on 16 vCPUs (Intel Xeon)."]}}